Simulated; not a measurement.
{"material": "amorphous Si₀.₅Zr₀.₅O₁.₄₅N₀.₃₆ on GaN", "family": "amorphous insulators on GaN and silicon carbide", "design": {"channel": "GaN", "host": "Zr", "guest": "Si", "share": 0.5, "nitrogen": 0.2}, "what": "one cell of amorphous Si₀.₅Zr₀.₅O₁.₄₅N₀.₃₆", "formula": "Zr19N14O55Si19", "method": "Quenched from the melt with the learned potential PET-MAD, which also gave the vibrations, and relaxed with its cell in r²SCAN (our DFT code). The gap with vibrations is from one snapshot, so its difference from the gap at rest is noisy. A gap is at Γ. It passes over one filled level for every 20 anions, and up to as many empty ones that are spread over fewer than ten atoms. The optical permittivity is from r²SCAN in VASP.", "check_against_measurements": {"summary": "Barriers for holes were compared with 18 photoemission values from three groups, mostly of simple oxides on GaN. A change of insulator within one group's values was 0.63 eV off, against 1.03 eV for predicting no change, but among the metal oxides alone it was hardly better than predicting no change. Barriers for electrons failed the same check (1.6 eV off, no better than no change), and oxynitrides, the interface's own dipole and the other properties are unchecked.", "properties": {"barrier for holes": {"bar": "missed, with an error in a change of 0.63 eV, where 0.5 was allowed and predicting no change gives 1.03", "least_change_taken_as_resolved": "0.65 eV"}}, "failed": {"barrier for electrons": "an error in a change of 1.63 eV, against a bar of 0.50 and 1.60 for predicting no change"}}, "known_limit": "Against 12 measured cases on GaN and SiC, ten of this method's conduction edges were within about 0.8 eV, as often high as low. MgO's was about 3 eV too low, and that of an oxide of Al and Ti 1.5 eV too high. So a change in the barrier for electrons between insulators was no better than predicting none.", "caveats": ["By our own rule, a cell is partly crystallised if its cations' strongest Bragg peak is over half a perfect crystal's. Glassy ones have 0.15 to 0.4 of it, and some lie between.", "The hybrid's gaps of these glasses can miss those of real films by about 2 eV either way. Silica's is 9.9 eV against a measured 8.9 (Afanas'ev and Stesmans, 2000), and MgO's barriers on GaN are 2.3 eV for holes and 0.1 for electrons, against a measured 1.2 and 2.8 (Supardan and colleagues, 2019)."], "quench_ps": 14.1, "partly_crystallised": false, "density_g_cm3": 3.644, "optical_permittivity_zz": 3.425, "gap_ev": {"r2scan": 3.543, "hse06": 4.425, "dielectric_dependent_pbe0": 5.538, "dielectric_dependent_pbe0_with_vibrations": 5.893}, "cations": {"Si": {"anions_around": 4.0, "median_bond_angstrom": 1.645}, "Zr": {"anions_around": 5.474, "median_bond_angstrom": 2.095}}, "largest_force_left_ev_angstrom": 0.059, "structure_from_learned_potential": {"lattice_angstrom": [[11.553, 0.0, 0.0], [0.0, 11.553, 0.0], [0.0, 0.0, 11.553]], "sites_fractional": [["Si", 0.7907, 0.8108, 0.0826], ["O", 0.2246, 0.8034, 0.6161], ["O", 0.5521, 0.3067, 0.53], ["Si", 0.1302, 0.1647, 0.001], ["O", 0.6755, 0.8964, 0.0873], ["O", 0.6088, 0.15, 0.6888], ["O", 0.6874, 0.0003, 0.2895], ["Zr", 0.6031, 0.4903, 0.5646], ["O", 0.9099, 0.8754, 0.1186], ["O", 0.1984, 0.2561, 0.6571], ["O", 0.6046, 0.5019, 0.7548], ["O", 0.4976, 0.4984, 0.4102], ["O", 0.9964, 0.464, 0.1587], ["N", 0.4051, 0.294, 0.3017], ["Zr", 0.6205, 0.0582, 0.1393], ["Si", 0.37, 0.5245, 0.4761], ["Zr", 0.3489, 0.1755, 0.1748], ["O", 0.6572, 0.6482, 0.5452], ["Si", 0.0251, 0.6417, 0.4552], ["Zr", 0.5686, 0.3536, 0.3315], ["O", 0.3721, 0.432, 0.8676], ["Si", 0.0534, 0.0428, 0.6335], ["Zr", 0.0522, 0.9749, 0.1329], ["Zr", 0.625, 0.1773, 0.8563], ["O", 0.2159, 0.1894, 0.3547], ["O", 0.9695, 0.332, 0.8839], ["O", 0.1742, 0.0172, 0.703], ["Zr", 0.7101, 0.5542, 0.0673], ["N", 0.2697, 0.4142, 0.4699], ["O", 0.9262, 0.2849, 0.2771], ["O", 0.2691, 0.6446, 0.8296], ["N", 0.1816, 0.6161, 0.162], ["Si", 0.5367, 0.1727, 0.569], ["Si", 0.811, 0.8193, 0.8155], ["O", 0.2003, 0.9617, 0.4363], ["Zr", 0.958, 0.5894, 0.7386], ["O", 0.675, 0.2196, 0.2451], ["N", 0.7316, 0.698, 0.1563], ["N", 0.6395, 0.4295, 0.1764], ["Zr", 0.1641, 0.6406, 0.9709], ["Si", 0.1436, 0.8605, 0.5199], ["O", 0.3922, 0.7843, 0.201], ["Si", 0.1122, 0.5051, 0.2285], ["Si", 0.1305, 0.0819, 0.3957], ["Zr", 0.1314, 0.3925, 0.5867], ["Zr", 0.5315, 0.8954, 0.8368], ["O", 0.7985, 0.1332, 0.4544], ["Si", 0.9255, 0.0618, 0.8564], ["N", 0.8103, 0.1466, 0.8884], ["O", 0.7352, 0.917, 0.4967], ["Zr", 0.7777, 0.7646, 0.5565], ["Zr", 0.281, 0.8232, 0.779], ["Si", 0.1054, 0.3754, 0.8759], ["O", 0.721, 0.4054, 0.4379], ["Zr", 0.2466, 0.7258, 0.2791], ["O", 0.0641, 0.5533, 0.3547], ["O", 0.8199, 0.4805, 0.6908], ["O", 0.5793, 0.0871, 0.4669], ["O", 0.7911, 0.5446, 0.9047], ["O", 0.7299, 0.342, 0.8556], ["N", 0.1987, 0.2555, 0.8969], ["O", 0.445, 0.754, 0.7591], ["N", 0.8672, 0.734, 0.7101], ["O", 0.5905, 0.0324, 0.93], ["N", 0.8313, 0.3221, 0.0687], ["O", 0.3192, 0.6355, 0.4068], ["N", 0.4603, 0.8397, 0.986], ["O", 0.4257, 0.2148, 0.8419], ["O", 0.8934, 0.9286, 0.8368], ["Zr", 0.3246, 0.9143, 0.0772], ["N", 0.4222, 0.5362, 0.6133], ["O", 0.6852, 0.8533, 0.7602], ["Zr", 0.8529, 0.2917, 0.4296], ["O", 0.3747, 0.2886, 0.0523], ["O", 0.0252, 0.9129, 0.5784], ["O", 0.1099, 0.7576, 0.425], ["O", 0.0228, 0.6542, 0.8844], ["O", 0.0566, 0.5841, 0.5811], ["O", 0.5568, 0.6152, 0.0165], ["O", 0.2151, 0.8297, 0.9484], ["O", 0.3803, 0.9722, 0.786], ["O", 0.7934, 0.7697, 0.9463], ["O", 0.1786, 0.8655, 0.1825], ["O", 0.0625, 0.2552, 0.0918], ["O", 0.6235, 0.2223, 0.0389], ["Si", 0.2729, 0.3272, 0.3534], ["Si", 0.7347, 0.4739, 0.8006], ["O", 0.0475, 0.0498, 0.2878], ["N", 0.2183, 0.0791, 0.0847], ["O", 0.1466, 0.4674, 0.9706], ["N", 0.0278, 0.0675, 0.9628], ["Si", 0.3463, 0.3061, 0.9187], ["O", 0.4026, 0.1408, 0.5927], ["Si", 0.958, 0.3285, 0.1496], ["Si", 0.7031, 0.0328, 0.4245], ["Zr", 0.3016, 0.1387, 0.7258], ["Si", 0.6949, 0.3037, 0.131], ["N", 0.4505, 0.0363, 0.1579], ["O", 0.9664, 0.1016, 0.7235], ["O", 0.1909, 0.3904, 0.2543], ["O", 0.8956, 0.688, 0.4552], ["Si", 0.8454, 0.2818, 0.9256], ["O", 0.0634, 0.1201, 0.5138], ["O", 0.0983, 0.4476, 0.754], ["Zr", 0.428, 0.5729, 0.7793], ["Zr", 0.5464, 0.7581, 0.1118], ["O", 0.984, 0.3484, 0.5214]]}, "structure_after_r2scan": {"lattice_angstrom": [[11.385, 0.029, -0.026], [0.029, 11.729, 0.126], [-0.026, 0.126, 11.408]], "sites_fractional": [["Si", 0.794, 0.803, 0.0849], ["O", 0.222, 0.8058, 0.6157], ["O", 0.5587, 0.3042, 0.5276], ["Si", 0.1329, 0.1669, 0.0033], ["O", 0.6789, 0.8885, 0.0968], ["O", 0.606, 0.1407, 0.6871], ["O", 0.7018, 0.0065, 0.2898], ["Zr", 0.6107, 0.4947, 0.5635], ["O", 0.9162, 0.8651, 0.1158], ["O", 0.1902, 0.2561, 0.6598], ["O", 0.6023, 0.5027, 0.7583], ["O", 0.4969, 0.4991, 0.4105], ["O", 0.9886, 0.4638, 0.1588], ["N", 0.4036, 0.2973, 0.3009], ["Zr", 0.6265, 0.0532, 0.1385], ["Si", 0.3686, 0.5206, 0.4791], ["Zr", 0.3525, 0.1707, 0.1809], ["O", 0.6498, 0.6541, 0.5466], ["Si", 0.0169, 0.6457, 0.4571], ["Zr", 0.5675, 0.3576, 0.3302], ["O", 0.3732, 0.433, 0.871], ["Si", 0.0502, 0.0434, 0.628], ["Zr", 0.0549, 0.9699, 0.1276], ["Zr", 0.6243, 0.1742, 0.8547], ["O", 0.2154, 0.1883, 0.3487], ["O", 0.9707, 0.3337, 0.8819], ["O", 0.1731, 0.0191, 0.6988], ["Zr", 0.7211, 0.5489, 0.0615], ["N", 0.2695, 0.4104, 0.4725], ["O", 0.9304, 0.2838, 0.2828], ["O", 0.2713, 0.6496, 0.834], ["N", 0.1738, 0.6191, 0.1661], ["Si", 0.5349, 0.1726, 0.5652], ["Si", 0.8154, 0.8201, 0.8151], ["O", 0.1974, 0.9626, 0.432], ["Zr", 0.9514, 0.5871, 0.7467], ["O", 0.6707, 0.2226, 0.2485], ["N", 0.7378, 0.6867, 0.1558], ["N", 0.6395, 0.4284, 0.1686], ["Zr", 0.1632, 0.6409, 0.9752], ["Si", 0.1393, 0.8619, 0.5168], ["O", 0.3962, 0.7745, 0.1978], ["Si", 0.103, 0.5085, 0.2326], ["Si", 0.1272, 0.0823, 0.3886], ["Zr", 0.1285, 0.3966, 0.5902], ["Zr", 0.5352, 0.8963, 0.8311], ["O", 0.7964, 0.1381, 0.4632], ["Si", 0.9262, 0.0615, 0.8552], ["N", 0.812, 0.1471, 0.8881], ["O", 0.7326, 0.9233, 0.5012], ["Zr", 0.77, 0.7709, 0.5618], ["Zr", 0.2804, 0.8254, 0.78], ["Si", 0.1082, 0.3789, 0.8806], ["O", 0.7222, 0.4138, 0.4341], ["Zr", 0.2464, 0.7248, 0.2806], ["O", 0.0503, 0.5554, 0.3575], ["O", 0.8081, 0.4801, 0.6761], ["O", 0.5745, 0.088, 0.4616], ["O", 0.806, 0.539, 0.8915], ["O", 0.7295, 0.3403, 0.8548], ["N", 0.2019, 0.26, 0.8996], ["O", 0.447, 0.758, 0.7582], ["N", 0.8725, 0.7347, 0.7119], ["O", 0.6002, 0.0273, 0.928], ["N", 0.8321, 0.3168, 0.0693], ["O", 0.3135, 0.6311, 0.4103], ["N", 0.4669, 0.8389, 0.985], ["O", 0.428, 0.2175, 0.8406], ["O", 0.8945, 0.9286, 0.8437], ["Zr", 0.3318, 0.9139, 0.0774], ["N", 0.4226, 0.5346, 0.6163], ["O", 0.6906, 0.8532, 0.7494], ["Zr", 0.8504, 0.2943, 0.4338], ["O", 0.3814, 0.2835, 0.0554], ["O", 0.0205, 0.916, 0.5744], ["O", 0.1059, 0.7582, 0.425], ["O", 0.0196, 0.6559, 0.8891], ["O", 0.0486, 0.5854, 0.5838], ["O", 0.5667, 0.6116, 0.005], ["O", 0.2139, 0.8317, 0.9513], ["O", 0.3798, 0.9741, 0.7896], ["O", 0.7879, 0.7665, 0.9453], ["O", 0.1862, 0.8686, 0.1867], ["O", 0.0651, 0.2559, 0.0933], ["O", 0.6243, 0.2172, 0.0383], ["Si", 0.2698, 0.3277, 0.3532], ["Si", 0.7344, 0.4689, 0.7954], ["O", 0.0442, 0.0498, 0.2793], ["N", 0.2238, 0.0785, 0.0845], ["O", 0.1461, 0.4696, 0.9762], ["N", 0.0321, 0.0704, 0.9606], ["Si", 0.3502, 0.3066, 0.9207], ["O", 0.3972, 0.1469, 0.589], ["Si", 0.9594, 0.3273, 0.1524], ["Si", 0.7045, 0.0388, 0.4265], ["Zr", 0.2984, 0.1414, 0.7261], ["Si", 0.6922, 0.3014, 0.1295], ["N", 0.4552, 0.0325, 0.1615], ["O", 0.961, 0.0986, 0.7184], ["O", 0.1822, 0.3944, 0.2586], ["O", 0.8876, 0.6978, 0.4562], ["Si", 0.8477, 0.279, 0.9253], ["O", 0.0595, 0.1212, 0.5066], ["O", 0.1027, 0.4533, 0.7577], ["Zr", 0.4298, 0.5752, 0.7825], ["Zr", 0.5512, 0.7466, 0.1078], ["O", 0.9791, 0.3479, 0.5301]]}, "run_times": ["r²SCAN and HSE06 on the channel's crystal in our DFT code (4 atoms): 11 s on 16 vCPUs (Intel Xeon).", "melt, quench and vibrations of the glass with PET-MAD, 6 runs (107 atoms): 1,983 to 2,077 s each on 4 vCPUs (AMD EPYC).", "r²SCAN relaxation of the glass in our DFT code, 6 runs (107 atoms): 164 to 730 s each on 16 vCPUs (AMD EPYC, Intel Xeon).", "levels of the glass in our DFT code, once with HSE06 and twice with dielectric-dependent PBE0, 6 runs (107 atoms): 337 to 569 s each on 16 vCPUs (Intel Xeon).", "melt and quench of the insulator on the channel with PET-MAD, 10 runs (289 atoms): 852 to 2,166 s each on 16 vCPUs (AMD EPYC, Intel Xeon).", "r²SCAN relaxation of the stack in our DFT code, 10 runs (379 atoms): 428 to 929 s each on 16 vCPUs (Intel Xeon)."]}